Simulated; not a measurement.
{"series": "Knocking F, kicked with any ligands of its own, off amorphous HfO₂ with 6.7 OH per nm², along the normal, after a modification (1 in the cell, or 0.8 per nm²)", "what_changes": "the modifier, and with it the site", "about": "These values are gathered from the members' own records, and the series may have further members that aren't given here. A pair of members is compared in the methods that have both. The methods disagree on it if two put it in opposite orders, each by more than any stated margin, and it's otherwise too close to tell if one is within that margin. Signs are counted likewise. A percentage is null where the mean size is within the margin. Agreement between methods doesn't show that they're right.", "quantities": [{"quantity": "the least kick that takes it off, in eV", "methods_and_checks": ["Molecular dynamics in r²SCAN in VASP, on few k-points, with each threshold found to within 3%. Where surfaces are compared, each has one site, chosen for its few bonds to the host, and beside a foreign atom if any is. It needn't be the easiest site. A group's atoms all get the same velocity, and the threshold for a recoil of just one of them could be quite different. A sample was searched again in other functionals. Three thresholds in r²SCAN were checked against electron-beam damage. A threshold's largest part is the energy to free an atom, which was checked by 24 elements' cohesive energies, without zero-point or spin–orbit terms. In r²SCAN those are a mean of 0.36 eV (6%) off, and the differences between elements 0.51 eV (25%), of which 94% have the right sign. The three thresholds meet the marks that were set beforehand, and those differences miss theirs, of 20%. Neither check has a surface of this sort, so it's unchecked."], "members": [{"member": "OH replaced by F: F from atom 102, with 1 bond to Hf", "note": "Its own record lists doubts.", "r²SCAN": 8.17}, {"member": "added HF: F from atom 103, with 1 bond to Hf", "note": "Its own record lists doubts.", "r²SCAN": 8.5}]}, {"quantity": "the frozen removal energy, in eV", "methods_and_checks": ["In VASP, on few k-points. The energy to take the kicked atoms far away with every atom frozen, theirs and the slab's, as single points on the r²SCAN structure. The slab and the free atoms are each neutral, and each the lowest that a few starting spins led to. The other methods start from r²SCAN's electronic states, and only rVV10 has long-range dispersion. Nothing relaxes, so it's more than a desorption energy. It can't be measured."], "members": [{"member": "OH replaced by F: F from atom 102, with 1 bond to Hf", "note": "Its own record lists doubts.", "r²SCAN": 7.41, "r²SCAN+rVV10": 7.44, "PBEsol": 7.65, "RPBE": 7.03, "HSE06": 7.21}, {"member": "added HF: F from atom 103, with 1 bond to Hf", "note": "Its own record lists doubts.", "r²SCAN": 7.36, "r²SCAN+rVV10": 7.39, "PBEsol": 7.61, "RPBE": 6.96, "HSE06": 7.16}], "agreement": {"margin": 0.1, "all methods": {"on_each_member's_sign": {"agree": 2, "disagree": 0}, "on_each_pair's_order": {"agree": 0, "disagree": 0, "too_close_to_tell": 1}}, "r²SCAN+rVV10 against r²SCAN": {"on_each_member's_sign": {"agree": 2, "disagree": 0}, "on_each_pair's_order": {"agree": 0, "disagree": 0, "too_close_to_tell": 1}, "mean_difference": 0.03, "mean_absolute_difference_as_percent_of_the_mean_size": 0.4, "mean_absolute_difference_in_changes_between_members_as_percent_of_their_mean_size": null}, "PBEsol against r²SCAN": {"on_each_member's_sign": {"agree": 2, "disagree": 0}, "on_each_pair's_order": {"agree": 0, "disagree": 0, "too_close_to_tell": 1}, "mean_difference": 0.245, "mean_absolute_difference_as_percent_of_the_mean_size": 3.3, "mean_absolute_difference_in_changes_between_members_as_percent_of_their_mean_size": null}, "RPBE against r²SCAN": {"on_each_member's_sign": {"agree": 2, "disagree": 0}, "on_each_pair's_order": {"agree": 0, "disagree": 0, "too_close_to_tell": 1}, "mean_difference": -0.39, "mean_absolute_difference_as_percent_of_the_mean_size": 5.3, "mean_absolute_difference_in_changes_between_members_as_percent_of_their_mean_size": null}, "HSE06 against r²SCAN": {"on_each_member's_sign": {"agree": 2, "disagree": 0}, "on_each_pair's_order": {"agree": 0, "disagree": 0, "too_close_to_tell": 1}, "mean_difference": -0.2, "mean_absolute_difference_as_percent_of_the_mean_size": 2.7, "mean_absolute_difference_in_changes_between_members_as_percent_of_their_mean_size": null}}}]}